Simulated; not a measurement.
{"formula": "MgSiP2", "space_group": "Pna2_1", "property": "doping limits", "method": {"name": "r²SCAN supercells of the charged native defects, at one k-point, corrected for their size, and set against HSE06's band edges", "program": "VASP 6.6.1, with our DFT code for the band edges and the permittivity, and pydefect 0.10.1 for the correction", "known_error": "Where two crystals' limits differed by 0.75 eV or more, the one with the lower value had reached the higher measured carrier density in 26 of 26 p-type pairs, mostly against three oxides, and 36 of 47 n-type ones, and in wide gaps the limits can be too hopeful by 0.7 eV or more."}, "notes": ["The limits are from vacancies of Mg, Si and P; interstitial Mg, Si and P; the antisites P on Mg, P on Si, Mg on P, Si on Mg, Mg on Si and Si on P. Net charges are in brackets, with any spin. With its electrons paired, each is taken at its usual charges, or, if it has none, at growing charges of both signs, up to one that is too great for it, and beyond 4 only as far as its ions' full charges lead. Unpaired electrons are tried where one of those states has a level for them. A listed state needn't be the defect's stable one anywhere in the gap, and at a high charge may include carriers that the host traps beside it. The supercell has 64 atoms, and its images lie 12.2 Å apart. There, at one mean-value k-point, away from Γ, VASP relaxed 81 defect structures with PBEsol, and then, with r²SCAN, each defect's best at each charge that it held. A relaxation stops, often at its first step in the second functional, once it is predicted to gain under 4 meV more in the first or 8 meV in the second, and that gain is counted. One that runs out of steps may have up to 50 meV left. The size correction (after Kumagai and Oba) uses a static permittivity of 9.7 to 10.4 by axis.", "A limit is the Fermi level at which the first of these native defects costs nothing, and says nothing of whether a dopant dissolves or is shallow.", "The remaining notes are on the crystal's structure and ground state.", "The gap in r²SCAN is typically 20 to 30% too narrow, by our tests."], "caution": "Some of these results are doubtful; see the notes after them.", "structure": {"cell": {"a": 6.574, "b": 8.04, "c": 6.349}, "sites": [["Mg", "4a", 0.0881, 0.1205, 0], ["Si", "4a", 0.0694, 0.626, 0.0038], ["P", "4a", 0.0524, 0.6072, 0.3593], ["P", "4a", 0.1029, 0.1458, 0.3997]], "relaxed_in": "r²SCAN", "starting_structure": "a calculated one from the Alexandria database"}, "values": {"host_band_gap_eV": 2.54, "p_type_limit_above_valence_band_eV": 0.35, "n_type_limit_below_conduction_band_eV": 0.12, "growth_for_these_limits": "the best for each doping"}, "ground_state": {"method": "r²SCAN", "program": "our DFT code", "energy_above_hull_meV_per_atom": 0, "magnetic_order": "none"}, "notes_on_the_results": {"notes": ["Aligned by the mean electrostatic potential, HSE06's valence-band top lies 0.31 eV below r²SCAN's, and its conduction-band bottom 0.10 eV above r²SCAN's, whose gap is 2.13 eV with the supercell's settings. The chemical potentials are bounded by the crystal's competing phases, calculated in our DFT code with r²SCAN at 0 K. Any lower form of its own formula is ignored.", "p-type limit: 0.35 eV, counted from the valence-band top into the gap. With the Fermi level there, Si on Mg (2+) costs nothing. This is in the growth that favours p-type doping most, with chemical potentials, counted from the elements at 0 K, of −1.25 eV for Mg, −0.48 eV for Si and −0.19 eV for P, in equilibrium with solid Mg₃P₂ from the Materials Project and solid MgP₄ from the Materials Project.", "In that growth, with the Fermi level at the valence-band top, the formation energies, in the order in which the donors would pin it, are −0.70 eV for Si on Mg (2+), −0.24 eV for P on Si (+), −0.45 eV for interstitial Mg (2+), 0.48 eV for P on Mg (3+), 0.58 eV for interstitial P (3+), 0.61 eV for P on Mg (2+, spin 1/2), 1.08 eV for the P vacancy (3+), 1.48 eV for interstitial Si (3+, spin 1/2), 0.99 eV for interstitial P (2+, spin 1/2), 2.57 eV for Mg on P (5+), 2.18 eV for Mg on P (4+, spin 1/2), 1.76 eV for Mg on P (3+), 1.20 eV for interstitial Si (2+), 0.62 eV for Si on Mg (+, spin 1/2), 2.69 eV for interstitial Si (4+), 1.50 eV for the P vacancy (2+, spin 1/2), 1.06 eV for P on Mg (+), 2.17 eV for Mg on P (2+, spin 1/2), 1.35 eV for interstitial Mg (+, spin 1/2), 1.48 eV for interstitial P (+), 1.82 eV for the P vacancy (+), 2.60 eV for interstitial Si (+, spin 1/2) and 2.86 eV for Mg on P (+). Where a defect costs more at a greater charge, by these energies it never takes that charge with the Fermi level in the gap. Si on Mg (2+) has 4 P at 2.31 to 2.38 Å, where Mg had 4 P at 2.53 to 2.56 Å.", "n-type limit: 0.12 eV, counted from the conduction-band bottom into the gap. With the Fermi level there, the Mg vacancy (2−) and Mg on Si (2−) cost nothing. The mean of this limit and that from DD-RSH-CAM's edge is too near zero to tell whether n-type doping is hindered. This is in the growth that favours n-type doping most, with chemical potentials, counted from the elements at 0 K, of −1.35 eV for Mg, 0.00 eV for Si and −0.37 eV for P, in equilibrium with elemental Si.", "In that growth, with the Fermi level at the conduction-band bottom, the formation energies, in the order in which the acceptors would pin it, are −0.24 eV for the Mg vacancy (2−), −0.24 eV for Mg on Si (2−), 1.74 eV for the Si vacancy (4−), 1.84 eV for the Si vacancy (3−, spin 1/2), 0.62 eV for Si on P (−), 2.67 eV for the P vacancy (3−), 1.94 eV for the P vacancy (2−, spin 1/2), 3.02 eV for interstitial P (3−), 1.15 eV for the Mg vacancy (−, spin 1/2), 1.36 eV for interstitial P (−), 2.92 eV for interstitial P (2−, spin 1/2), 1.60 eV for Mg on Si (−, spin 1/2), 1.61 eV for the P vacancy (−) and 4.21 eV for Mg on P (−). Where a defect costs more at a greater charge, by these energies it never takes that charge with the Fermi level in the gap. Around the Mg vacancy (2−), its 4 nearest P (at first 2.53 to 2.56 Å away) move about 0.15 Å inwards.", "HSE06 often falls short in a gap this wide. DD-RSH-CAM, a hybrid whose exact exchange follows the crystal's screening in r²SCAN, puts the band edges 2.7 eV apart, by our DFT code and without spin–orbit coupling. With its edges in place of HSE06's, the same defects would give a p-type limit of 0.39 eV and an n-type limit of 0.25 eV. In our tests on four oxides and nitrides, published n-type limits lay within about 0.2 eV of DD-RSH-CAM's, and three p-type ones between the two hybrids'.", "Mg on P (3−) and Mg on P (2−) are left out, since each doesn't hold that charge here, and gives electrons to the conduction band or to distant atoms. Whether a defect holds a charge was tested only in PBEsol or r²SCAN, so a state that is left out might be held with the Fermi level between r²SCAN's band edge and HSE06's. A hole or an electron in a wide orbital that is made of a band's own states is taken to move with that band's edge from r²SCAN to HSE06. The formation energies above include that change, which is 0.10 eV for interstitial Mg (+, spin 1/2), 0.61 eV for interstitial Si (4+), 0.21 eV for the P vacancy (3−), 0.10 eV for the P vacancy (2−, spin 1/2) and 0.31 eV for Mg on Si (−, spin 1/2).", "Another form of this crystal is 2 meV per atom lower, so this one may be unstable to a distortion that this supercell can't hold."]}, "run_times": {"this_property": ["Our DFT code, r²SCAN single point (16 atoms, 36 k-points): 12 s on 4 vCPUs (AMD EPYC).", "Our DFT code, HSE06 single point with band energies (16 atoms, 36 k-points, bands at 6 k-points): 2.0 min on 16 vCPUs (AMD EPYC).", "Our DFT code, r²SCAN single point with band energies (16 atoms, 64 k-points, bands at 4 k-points): 15 s on 4 vCPUs (AMD EPYC).", "Our DFT code, r²SCAN DFPT Γ-point phonons, permittivity and Born charges with their ground state (16 atoms, 48 k-points, 180-point k-mesh for the density and further k-points of its own for the field's response): 90 s on 16 vCPUs (AMD EPYC).", "pydefect, finite-size charge corrections, 118 runs: 2 to 3 s each on 4 vCPUs, summing to 4.1 min.", "Our DFT code, r²SCAN DFPT permittivity and Born charges with their ground state (16 atoms, 48 k-points, 180-point k-mesh for the density and further k-points of its own for the field's response): 44 s on 16 vCPUs (AMD EPYC).", "Our DFT code, RPA@r²SCAN dielectric matrix at one q-point with its ground state (16 atoms, 2 k-points, 1,400 empty bands, 150 eV screening cutoff): 30 s on 16 vCPUs (AMD EPYC).", "Our DFT code, DD-RSH-CAM single point (16 atoms, 36 k-points): 94 s on 16 vCPUs (AMD EPYC).", "Our DFT code, DD-RSH-CAM's screened stand-in single point with band energies (16 atoms, 36 k-points, bands at 6 k-points): 2.0 min on 16 vCPUs (AMD EPYC).", "Its runs, timed or not, include those on the perfect crystal, and any on an element, but not those behind its hull of competing phases."]}}